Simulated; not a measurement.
{"formula": "Pb4Po3I2", "space_group": "C2/m", "property": "orbital make-up of the electronic states", "method": {"name": "r²SCAN+rVV10, with Löwdin's projections of the states", "program": "our DFT code", "known_error": "In our tests on 61 crystals, our DFT code and VASP agreed within 0.05 eV on a centre and 1 point on a share nine times in ten, but another choice of orbitals often changes a share by 10 to 60% of itself, and typically moves a centre by 0.1 eV, or by 0.3 for an early metal's d and 0.7 for a metal's p."}, "notes": ["Our DFT code projects the states on free atoms' orbitals, made orthogonal by Löwdin's method, and our own script averages over energy, so counts and shares are approximate.", "A shell's centre is the mean energy of the middle 80% of its filled states, over all its element's atoms, and its marks are the means around their 10% and 90% points. Its count includes its share of the bonds, so a formally empty shell has one too.", "Energies are from the valence-band top, and states are counted down to −17 eV. A shell may have gaps between its marks, so its centre is a mean and needn't be a level. Weight in a distant band can pull a mark far out, and the centre too.", "The shares of the highest filled and the lowest empty state are means over any states that are degenerate with them. Those within 0.3 eV can differ, since a flatter band nearby can outweigh that state.", "The rest of the states lies in shells that aren't named, such as most elements' outer s, or in no orbital, as between the atoms.", "These states are calculated without spin–orbit coupling, which would split I 5p, Pb 6p and Po 6p, and could mix or swap the make-up of the band edges.", "The remaining notes are on the crystal's structure and ground state.", "Nearly all the compounds of Po from which the hull is built are copies of like elements' compounds, so a missing competing phase is likelier than usual.", "Without spin–orbit coupling, the gap in r²SCAN+rVV10 of a compound of Pb, Bi or Po can be far wider than the real one, as it is in PbTe and Bi₂Te₃.", "With spin–orbit coupling a gap in r²SCAN+rVV10 is usually too narrow, so it needn't be nearer the real one than the gap without."], "values": {"filled_shells": {"Pb 6s": {"electrons_per_atom": 2.0, "centre_eV": -7.87, "lower_mark_eV": -9.3, "upper_mark_eV": -2.7}, "Pb 6p": {"electrons_per_atom": 1.8, "centre_eV": null, "lower_mark_eV": null, "upper_mark_eV": -1.2}, "Po 6p": {"electrons_per_atom": 4.3, "centre_eV": -1.87, "lower_mark_eV": -5.1, "upper_mark_eV": -0.6}, "I 5p": {"electrons_per_atom": 5.3, "centre_eV": -2.59, "lower_mark_eV": -3.8, "upper_mark_eV": -1.2}}, "shares_within_0.3_eV_of_the_valence_band_top_percent": {"Po 6p": 70, "Pb 6s": 16, "Pb 6p": 9, "I 5p": 3, "the rest": 2}, "shares_within_0.3_eV_of_the_conduction_band_bottom_percent": {"Pb 6p": 72, "Po 6p": 7, "I 5p": 4, "Pb 6s": 1, "the rest": 16}, "shares_of_the_highest_filled_state_percent": {"Po 6p": 75, "Pb 6s": 20, "Pb 6p": 2, "I 5p": 2, "the rest": 2}, "shares_of_the_lowest_empty_state_percent": {"Pb 6p": 75, "Po 6p": 4, "I 5p": 3, "the rest": 18}}, "structure": {"cell": {"a": 15.367, "b": 4.652, "c": 11.282, "beta": 119.57}, "sites": [["Pb", "4i", 0.2, 0, 0.2969], ["Pb", "4i", 0.3824, 0, 0.0761], ["Po", "2a", 0, 0, 0], ["Po", "4i", 0.1893, 0, 0.7821], ["I", "4i", 0.4019, 0, 0.5978]], "relaxed_in": "r²SCAN+rVV10", "starting_structure": "a guess, made by putting other elements into another crystal's structure, with its cell estimated from like compounds, by learned potentials and a fit to DFT's volumes"}, "ground_state": {"method": "r²SCAN+rVV10", "program": "our DFT code", "energy_above_hull_meV_per_atom": 21, "magnetic_order": "none"}, "notes_on_the_results": {"notes": ["Part of Pb 6p lies far down, among the s bands, which pull its lower mark down to −10.1 eV, and can pull its centre too, which comes out at −3.12 eV, so neither is given as a value."]}, "run_times": {"this_property": ["Our DFT code, r²SCAN+rVV10 single point with density of states (9 atoms, 6×6×6 k-mesh, 13×13×13 k-mesh for the density of states): 4.2 min on 16 vCPUs (Intel Xeon)."]}}